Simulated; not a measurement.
{"formula": "AgAlSi2O6", "space_group": "C2/c", "property": "electronic permittivity and Born charges", "method": {"name": "HSE06 perturbation theory, with the ions held, on the structure from r²SCAN", "program": "dft", "known_error": "In our tests of HSE06 on 19 crystals without moments, the electronic permittivity was typically 2% from the measured one, and at worst 35% too low."}, "notes": ["The indices and the reflectance, at normal incidence, hold well below the gap and above the vibrations, and the polarisability is by Clausius and Mossotti's relation. A single permittivity is a mean over directions, and the single index and the reflectance follow from the mean electronic permittivity. The principal indices are listed lowest first, and the birefringence is their spread.", "Tensors have x along a and y in the plane of a and b, and a Born tensor is that of the atom at its site's listed position, with a row for each direction of the field. An element's sites are numbered in the structure's order.", "The structure's stability wasn't tested in HSE06.", "The remaining notes are on the crystal's structure and ground state.", "r²SCAN puts Cu's and Ag's filled d levels too high, so such a compound's gap is typically 0.8 to 1.5 eV too narrow, and can close."], "structure": {"cell": {"a": 9.943, "b": 10.891, "c": 5.254, "beta": 113.27}, "sites": [["Ag", "4e", 0, 0.093, 0.25], ["Al", "4e", 0, 0.7737, 0.25], ["Si", "8f", 0.2013, 0.4184, 0.1791], ["O", "8f", 0.0925, 0.3061, 0.0517], ["O", "8f", 0.1272, 0.125, 0.7018], ["O", "8f", 0.1775, 0.4773, 0.4426]], "relaxed_in": "r²SCAN", "starting_structure": "a calculated one from the Alexandria database"}, "values": {"electronic_permittivity": 2.64, "refractive_index": 1.62, "principal_refractive_indices": [1.603, 1.624, 1.648], "birefringence": 0.045, "reflectance_below_the_gap": 0.057, "electronic_polarisability_Å3_per_formula_unit": 11.0, "electronic_permittivity_tensor": [[2.57, 0, 0.02], [0, 2.64, 0], [0.02, 0, 2.71]], "born_charges_e": [{"site": "Ag", "mean": 1.22, "tensor": [[0.95, 0, 0.12], [0, 1.31, 0], [0.13, 0, 1.4]]}, {"site": "Al", "mean": 2.76, "tensor": [[2.53, 0, 0.15], [0, 2.96, 0], [-0.07, 0, 2.79]]}, {"site": "Si", "mean": 3.39, "tensor": [[3.4, 0.28, 0.05], [0.17, 3.22, 0.34], [0.16, 0.06, 3.55]]}, {"site": "O1", "mean": -1.78, "tensor": [[-1.51, -0.62, -0.35], [-0.56, -2.1, -0.61], [-0.29, -0.52, -1.73]]}, {"site": "O2", "mean": -1.8, "tensor": [[-2.16, 0.31, -0.24], [0.34, -1.58, -0.1], [-0.3, -0.01, -1.65]]}, {"site": "O3", "mean": -1.8, "tensor": [[-1.48, 0.39, 0.4], [0.35, -1.68, -0.77], [0.41, -0.83, -2.26]]}]}, "ground_state": {"method": "r²SCAN", "program": "dft", "energy_above_hull_meV_per_atom": 45, "magnetic_order": "none"}, "run_times": {"this_property": ["HSE06 single point (20 atoms, 12 k-points): 14 s on 16 vCPUs (Intel Xeon).", "HSE06 DFPT permittivity and Born charges with their ground state (20 atoms, 12 k-points, further k-points of its own for the field's response): 69 s on 16 vCPUs (Intel Xeon).", "Together these used 22 vCPU-minutes."]}}